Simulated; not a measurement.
{"formula": "C10H10N8", "space_group": "P2_1/c", "property": "refractive index and optical absorption", "method": {"name": "r²SCAN+rVV10 by independent particles, moved to HSE06's gap, without excitons, local fields, phonons or spin–orbit coupling", "program": "dft", "known_error": "In our tests on three crystals of molecules or rare-gas atoms the refractive index was 6 to 9% too high, partly because their relaxed cells are denser than the measured ones."}, "notes": ["Local fields, which are strong in a molecule or a molecular ion, would lower the index most along its bonds, and can halve the birefringence.", "The onsets rest on HSE06's gap, which is too narrow in such crystals, and leave out excitons, which lower a real edge and so take back much of that error, or reverse it. In our two tests, that gap lay 0.3 and 0.4 eV above the measured edge of absorption.", "Coordinates of k are in the reciprocal axes of the conventional cell."], "caution": "The crystal's structure or ground state is in some doubt; see the notes after the results.", "values": {"refractive_index_at_long_wavelengths": 2.04, "electronic_permittivity": 4.18, "refractive_index_at_589_nm": 2.72, "refractive_index_at_589_nm_by_polarisation": {"nearly perpendicular to the ab plane": 2.03, "at 5° from a": 2.11, "along b": 3.68}, "birefringence_at_long_wavelengths": 0.596, "birefringence_at_589_nm": 1.65, "abbe_number": null, "onset_of_direct_absorption_at_1_per_μm_eV": 2.15, "onset_above_band_gap_eV": 0.03, "onset_of_direct_absorption_at_10_per_μm_eV": 2.19, "direct_absorption_at_589_nm_per_μm": 0, "efficiency_of_an_ideal_solar_cell_0.5_μm_thick_by_direct_absorption_percent": 19.2}, "structure": {"cell": {"a": 8.283, "b": 6.691, "c": 9.293, "beta": 95.36}, "sites": [["C", "4e", 0.0781, 0.2182, 0.4436], ["C", "4e", 0.1968, 0.1288, 0.9964], ["C", "4e", 0.2923, 0.1474, 0.1282], ["C", "4e", 0.305, 0.6802, 0.4668], ["C", "4e", 0.3886, 0.6677, 0.6031], ["H", "4e", 0.0344, 0.1506, 0.7444], ["H", "4e", 0.0823, 0.6432, 0.2284], ["H", "4e", 0.2926, 0.2142, 0.6891], ["H", "4e", 0.3153, 0.6883, 0.8996], ["H", "4e", 0.4594, 0.707, 0.149], ["N", "4e", 0.0057, 0.7499, 0.1846], ["N", "4e", 0.057, 0.0662, 0.5296], ["N", "4e", 0.2089, 0.5334, 0.4135], ["N", "4e", 0.3858, -0.0009, 0.1823]], "relaxed_in": "r²SCAN+rVV10", "starting_structure": "a measured one from the Crystallography Open Database"}, "ground_state": {"method": "r²SCAN+rVV10", "program": "dft", "energy_above_hull_meV_per_atom": 222, "magnetic_order": "none"}, "notes_on_the_results": {"notes": ["Every transition is moved up by 0.67 eV, which makes the least direct gap 2.15 eV, as in HSE06. The band gap in HSE06 is 2.12 eV, and without phonons nothing is absorbed between the two.", "The transition across r²SCAN+rVV10's least direct gap, at the zone-boundary point k = (0.5, 0, 0), is weak: its Kane energy 2|p|²/m is 0.90 eV, as a mean over polarisations. The first transition at that point whose mean Kane energy is 1 eV or more lies 0.50 eV higher. But absorption is strong just above that gap, so the transition across the least direct gap doesn't describe the edge.", "Some polarisation reaches 1 per μm at 2.15 eV, and at 3.29 eV all of them do, a spread of 1.14 eV. The first polarisation lies along b and the last perpendicular to the ab plane, 90° apart.", "Up to 9 eV, the mean ε₂, smoothed by 0.1 eV, has peaks of 5.0 at 2.6 eV, 2.9 at 4.7 eV, 4.7 at 5.8 eV and 3.2 at 7.1 eV.", "The mean index rises by 0.1430 from 656 to 486 nm, for an Abbe number of 12.2, which doesn't count, since the crystal absorbs at or near those wavelengths.", "Sunlight (AM1.5G) offers 12.1 mA/cm² above the band gap of 2.12 eV, of which a film 500 nm thick on a mirror, with no reflection at its front, absorbs 11.5. With only the radiative loss of a perfect absorber with that gap, a film's efficiency would be 19.2%.", "The remaining notes are on the crystal's structure and ground state.", "Its volume ends 7% smaller than in the measured structure from which it began. The calculation leaves out thermal and zero-point expansion.", "In our tests on crystals of molecules, so narrow a gap in r²SCAN+rVV10 was typically 25 to 40% narrower than HSE06's, which may itself be too narrow."]}, "run_times": {"this_property": ["HSE06 single point with band energies (56 atoms, 36 k-points, bands at 7 k-points): 88 s on 32 vCPUs (Intel Xeon).", "r²SCAN+rVV10 single point with independent-particle optics (56 atoms, 36 k-points, 18-point k-mesh for the optics, 219 bands, k·p interpolation between the k-points): 39 s on 16 vCPUs (Intel Xeon).", "r²SCAN+rVV10 single point with independent-particle optics (56 atoms, 36 k-points, 1 k-point for the optics, 67 empty bands): 14 s on 16 vCPUs (AMD EPYC).", "Together these used 61 vCPU-minutes."]}}